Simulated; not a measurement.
{"material": "I4/mcm CuAl₂(211) on Im-3m Fe(110)", "family": "joints between two conductors", "design": {"substrate": "Fe", "film": "CuAl2", "fit": 1}, "method": "One abrupt interface between two stoichiometric slabs in vacuum, at 0 K, with the film strained to the substrate. Each crystal was relaxed beforehand in r²SCAN+rVV10 in VASP. The learned potential PET-MAD ranked its faces and endings, and with D3 chose the arrangement, and but for a ferromagnet set the film's thinning and inner displacements and each slab's far face, which DFT holds as they are. r²SCAN+rVV10 in our DFT code (PAW, 480 eV, dipole correction) relaxed up to 6 Å on each side of the interface, and the same atoms of each slab alone, for up to three pairs of endings. The values are those of the pair with the highest work of separation less what its two cuts cost in the potential.", "check_against_measurements": {"summary": "The works were compared with published values for 30 pairs. The 6 pairs of solid elements, whose values rest on estimated surface energies, were 0.27 J/m² off (root mean square), but the 24 of a metal on a carbide, nitride or boride, mostly measured as liquid drops and then raised by 28% (the median by which the solid metals' calculated surface energies exceed their liquids' measured surface tensions), were 1.3 J/m² too high on average, and their differences hardly beat predicting none (1.15 against 1.26 J/m²). The work functions of 41 faces, nearly all of elements, were 0.31 eV off, and 0.11 eV too low on average. Works between other compounds, and the distance, are unchecked. About a fifth of the library was added after this comparison: most of its magnets, ordered alloys and semimetals, every crystal of over 24 atoms, and those with Pr, Nd or a noble gas.", "properties": {"work of separation": {"bar": "missed, with an error in a change of 1.18 J/m², against a bar of 0.45 and 1.44 for predicting no change", "least_change_taken_as_resolved": "1.45 J/m²"}, "contact potential": {"bar": "missed, with an error in a change of 0.41 eV, against a bar of 0.30 and 0.82 for predicting no change", "least_change_taken_as_resolved": "0.45 eV"}}}, "warnings": ["Nothing tests whether the two crystals would react, or whether this interface could be grown. Other faces, endings or oxygen contents can give very different values."], "substrate": {"formula": "Fe", "space_group": "Im-3m", "lattice_lengths_A": [2.855, 2.855, 2.855], "face": "(110)", "cells_in_the_ending": 1, "outer_planes_before_relaxing": "Fe, Fe at 2.0 Å", "bare_work_function_eV": 5.02}, "film": {"formula": "CuAl2", "space_group": "I4/mcm", "lattice_lengths_A": [5.99, 5.99, 4.791], "face": "(211)", "cells_in_the_ending": 1, "outer_planes_before_relaxing": "CuAl, Al₂ at 0.6 Å, CuAl at 1.1 Å, CuAl at 2.4 Å", "bare_work_function_eV": 4.31}, "fit": "1 cell of CuAl₂(211) on 6 of Fe(110), with [1-1-1] along [1-13], in 34.6 Å² and 66 atoms; the film is strained by −2.7% and −3.3% in the plane and +3.5% along its normal", "values": {"work_of_separation_J_per_m2": 4.01, "shortest_distance_across_A": 2.38, "contact_potential_eV": -0.7}, "standard_errors": {}, "definitions": {"work_of_separation_J_per_m2": "The energy to part the interface into two relaxed slabs, with the film still strained.", "shortest_distance_across_A": "The shortest distance between an atom of the substrate and one of the film.", "contact_potential_eV": "The film's work function less the substrate's, on the bare faces that join."}, "search": ["the learned potential PET-MAD, with D3's dispersion, relaxed 32 placings, and has a work of separation of 4.96 J/m² for this one", "CuAl₂ ends, before relaxing and in one cell of its face, in CuAl, Al₂ at 0.6 Å, CuAl at 1.1 Å, CuAl at 2.4 Å", "the potential has no spin, and was given Cr in place of Fe", "in the search, ferromagnetic Fe kept its bulk's structure throughout"], "other_endings": [], "bonding": "shortest distance across 2.38 Å (Cu–Fe, the film's atom first); contacts within 1.17 times their covalent radii and 0.7 Å of both atoms' shortest: Cu–Fe 14.5 per nm² at 2.38–2.80 Å, Al–Fe 34.7 per nm² at 2.41–2.84 Å", "structure": {"cell_A": [[0.824, 4.662, 0.0], [-7.417, 0.0, 0.0], [0.0, 0.0, 35.84]], "symbols": "Fe Fe Fe Fe Fe Fe Fe Fe Fe Fe Fe Fe Fe Fe Fe Fe Fe Fe Fe Fe Fe Fe Fe Fe Fe Fe Fe Fe Fe Fe Fe Fe Fe Fe Fe Fe Cu Al Al Al Al Cu Cu Al Al Al Al Cu Cu Al Al Al Al Cu Cu Al Al Al Al Cu Cu Al Al Al Al Cu", "substrate_atoms": 36, "positions_from_the_learned_potential_A": [[-4.12, 1.17, 6.73], [-4.94, 0.0, 8.75], [-4.12, 1.17, 10.76], [-4.94, 0.0, 12.78], [-4.12, 1.17, 14.8], [-4.94, 0.0, 16.82], [-4.94, 3.5, 6.73], [-5.77, 2.33, 8.75], [-4.94, 3.5, 10.76], [-5.77, 2.33, 12.78], [-4.94, 3.5, 14.8], [-5.77, 2.33, 16.82], [-1.65, 1.17, 6.73], [-2.47, 0.0, 8.75], [-1.65, 1.17, 10.76], [-2.47, 0.0, 12.78], [-1.65, 1.17, 14.8], [-2.47, 0.0, 16.82], [-2.47, 3.5, 6.73], [-3.3, 2.33, 8.75], [-2.47, 3.5, 10.76], [-3.3, 2.33, 12.78], [-2.47, 3.5, 14.8], [-3.3, 2.33, 16.82], [-6.59, 1.17, 6.73], [0.0, 0.0, 8.75], [-6.59, 1.17, 10.76], [0.0, 0.0, 12.78], [-6.59, 1.17, 14.8], [0.0, 0.0, 16.82], [-0.0, 3.5, 6.73], [-0.82, 2.33, 8.75], [-0.0, 3.5, 10.76], [-0.82, 2.33, 12.78], [-0.0, 3.5, 14.8], [-0.82, 2.33, 16.82], [-1.87, 1.15, 29.11], [-4.81, 3.93, 28.8], [-6.95, 1.75, 28.65], [-2.05, 3.54, 28.72], [-4.1, 1.4, 28.25], [0.3, 4.16, 28.04], [-5.64, 2.73, 26.74], [-1.94, 0.91, 26.55], [-3.27, 3.51, 26.26], [-6.5, 0.47, 26.15], [-0.47, 3.01, 25.78], [-4.19, 1.26, 25.57], [-1.9, 4.5, 24.37], [-5.62, 2.74, 24.17], [-0.4, 0.64, 23.82], [-2.78, 2.24, 23.73], [-4.96, 0.13, 23.38], [-0.47, 3.05, 23.17], [-6.39, 1.59, 22.0], [-1.91, 4.5, 21.7], [-4.08, 2.34, 21.37], [-6.48, 4.01, 21.33], [-1.23, 1.96, 21.09], [-5.0, 0.07, 20.8], [-2.64, 3.32, 19.35], [-6.57, 1.22, 19.06], [-0.25, 3.6, 18.92], [-3.9, 1.03, 18.89], [-5.0, 3.44, 18.86], [-1.53, 1.26, 18.81]], "relaxed_positions_A": [[-4.12, 1.17, 6.73], [-4.94, 0.0, 8.75], [-4.12, 1.17, 10.76], [-4.94, 0.0, 12.78], [-4.11, 1.17, 14.8], [-4.95, 0.01, 16.78], [-4.94, 3.5, 6.73], [-5.77, 2.33, 8.75], [-4.94, 3.5, 10.76], [-5.77, 2.33, 12.77], [-4.94, 3.49, 14.81], [-5.78, 2.3, 16.85], [-1.65, 1.17, 6.73], [-2.47, 0.0, 8.75], [-1.65, 1.17, 10.76], [-2.47, 0.0, 12.77], [-1.65, 1.16, 14.78], [-2.49, -0.01, 16.84], [-2.47, 3.5, 6.73], [-3.3, 2.33, 8.75], [-2.47, 3.5, 10.76], [-3.3, 2.33, 12.78], [-2.47, 3.5, 14.79], [-3.27, 2.38, 16.86], [-6.59, 1.17, 6.73], [0.0, 0.0, 8.75], [-6.59, 1.17, 10.76], [0.0, 0.0, 12.77], [-6.59, 1.17, 14.79], [0.02, 0.03, 16.87], [0.0, 3.5, 6.73], [-0.82, 2.33, 8.75], [0.0, 3.5, 10.76], [-0.82, 2.33, 12.77], [0.02, 3.52, 14.77], [-0.78, 2.37, 16.67], [-1.84, 1.09, 29.14], [-4.79, 3.87, 28.82], [-6.93, 1.7, 28.67], [-2.02, 3.48, 28.74], [-4.07, 1.34, 28.27], [0.32, 4.11, 28.07], [-5.62, 2.68, 26.76], [-1.91, 0.85, 26.57], [-3.25, 3.45, 26.28], [-6.48, 0.41, 26.17], [-0.44, 2.95, 25.8], [-4.16, 1.21, 25.6], [-1.88, 4.44, 24.39], [-5.6, 2.68, 24.19], [-0.38, 0.58, 23.84], [-2.75, 2.18, 23.76], [-4.96, 0.09, 23.39], [-0.45, 3.0, 23.18], [-6.41, 1.54, 22.0], [-1.91, 4.48, 21.74], [-4.11, 2.32, 21.39], [-6.51, 3.96, 21.29], [-1.24, 1.93, 21.06], [-5.01, 0.05, 20.81], [-2.69, 3.28, 19.44], [-6.57, 1.28, 19.19], [-0.32, 3.63, 18.86], [-3.89, 1.01, 18.85], [-5.01, 3.47, 18.82], [-1.5, 1.35, 18.69]], "largest_force_eV_per_A": 0.059}, "run_times": ["structure search with the learned potential PET-MAD and D3 (66 atoms): 78 s on 16 vCPUs (AMD EPYC).", "r²SCAN+rVV10 relaxation of a slab in our DFT code, 3 runs (30 to 66 atoms): 23 to 429 s each on 16 vCPUs (AMD EPYC, Intel Xeon).", "r²SCAN+rVV10 single point of a slab in our DFT code, 3 runs (30 to 66 atoms): 22 to 395 s each on 16 vCPUs (AMD EPYC, Intel Xeon)."]}